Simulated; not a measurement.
{"material": "amorphous SiO₂/largely crystalline HfO₂ with an oxide layer of 50% Ba and 50% W", "family": "dipole layers between amorphous silica and largely crystalline hafnia", "design": {"dopant": "Ba", "codopant": "W", "share": 50}, "added_cations_1e14_per_cm2": {"Ba": 3.63, "W": 3.63}, "method": "Learned potentials made this structure. NEP89 quenched the two films, and PET-MAD relaxed them, and then, with every mass set to 25 u, melted the middle of the stack at 5000 K, held it at 3200 K for 4.5 ps, cooled it to 1400 K in 9 ps and then to 100 K, and relaxed it. r²SCAN at 500 eV (PAW, Γ point, dipole correction) then relaxed it for up to 12 steps, towards 0.12 eV/Å. Atoms tagged 0 stayed where the potentials put them, and those tagged 2 moved as one body. The undoped stacks' and crystalline oxides' values were calculated beforehand in the DFT code, with the same PAW files. A threshold shift is the vacuum step of a blank, which is the same stack with a layer of HfO₂, less this stack's.", "check_against_measurements": "This method missed its check: for six elements, differences between mean shifts were 0.32 V off, where 0.25 was allowed and predicting no change gives 0.44. That supports a large change's direction, and not its size. The other quantities are unchecked. No measured shift was compared for Ba. No measured shift was compared for W.", "limits": "There is no silicon channel, gate metal or fixed charge, and the layer was put at the interface by hand. The potentials have no explicit long-range electrostatics. PET-MAD's energies favour large dipoles more than r²SCAN's do, so it probably exaggerates differences between layers. The slab's free faces can set its gap. The melt's height is fixed by an assumed volume for each oxide, which the added thickness mostly repeats.", "note": "This is one small glass. Its step scatters from glass to glass by 0.6 to 1.2 V, depending on the layer, so only the mean of many is a prediction. A state's shares are as the DFT code divides it among the atoms, and another division would give other shares.", "zero_of_the_shifts": "The blank only adds HfO₂ to HfO₂, which should shift nothing, yet its vacuum step lies 0.26 ± 0.05 V from that of the stack with no layer, for an unknown cause. So the zero of these shifts is unsure by about that much, and those from the blank were mostly more negative than the measured ones.", "threshold_shift_of_all_cells_V": {"mean": -0.804, "standard_error": 0.086, "cells": 128, "mean_from_the_stack_with_no_layer": -0.54}, "r2SCAN": {"vacuum_step_hafnia_less_silica_eV": -1.091, "slab_gap_eV": 3.166, "highest_filled_state_shares": {"O": 0.94, "Si": 0.04, "Hf": 0.0, "Ba": 0.02, "W": 0.0}, "lowest_empty_state_shares": {"O": 0.37, "Si": 0.0, "Hf": 0.09, "Ba": 0.01, "W": 0.54}, "threshold_shift_V": 0.14, "largest_force_left_eV_per_angstrom": 0.123, "dopants": {"Ba": {"effective_coordination_number": 6.27, "oxygen_bond_angstrom": 2.741, "share_of_its_oxygens_on_Si": 0.43, "share_of_its_oxygens_on_Hf": 0.24}, "W": {"effective_coordination_number": 4.33, "oxygen_bond_angstrom": 1.819, "share_of_its_oxygens_on_Si": 0.05, "share_of_its_oxygens_on_Hf": 0.58}}, "Si_O_Si_bridges": 45, "oxygens_on_one_Si": 6, "O_O_bonds": 0}, "structure_from_the_learned_potentials": {"cell_angstrom": [10.5, 10.5, 30.0], "elements": "O O O O Si O O Si O O O Si O O Si O O Si O O O O O O O O O O Si O Si O Si O O Si O Si O O O O Si O Si O O Si O O Si Si Si O O Si O O O O O Si Si O Si Si O Si Si Si O O O O O O O O O O Hf Hf Hf Hf Hf O Hf O O Hf Hf O O O O O O O O Hf O O O Hf Hf O Hf O O Hf Hf O Hf O O Hf O O O O O O Hf O O Hf Hf Hf O O Hf Hf Hf O Hf O O O O O O O O O O O O Ba O O Ba O O W O O O O W O O W W O O O Ba Ba", "tags": "010000101011000010001100101101100111011101101010101010001111111000110110212121212221211122121222221122121221111222212111122112112111222211111221111111111111111111111111", "positions_angstrom": [[1.927, 1.31, 7.541], [6.441, 0.758, 11.266], [3.949, 4.829, 5.77], [0.362, 1.265, 5.42], [1.901, 1.433, 5.908], [4.692, 8.739, 5.286], [6.408, 4.78, 10.247], [2.369, 4.428, 5.9], [1.021, 1.495, 12.021], [0.579, 6.617, 7.343], [0.636, 6.644, 11.551], [5.643, 6.002, 13.28], [9.398, 4.539, 7.121], [5.057, 4.369, 7.97], [8.849, 8.543, 5.965], [2.846, 0.21, 5.393], [0.383, 9.302, 11.957], [0.757, 1.27, 8.657], [10.086, 7.746, 5.244], [2.122, 8.178, 5.764], [7.572, 9.508, 12.779], [8.693, 5.554, 11.404], [7.41, 8.107, 5.332], [7.438, 3.297, 8.346], [4.366, 2.541, 13.51], [5.612, 6.641, 6.579], [4.732, 8.395, 9.833], [2.233, 8.428, 10.353], [5.364, 5.053, 6.539], [0.281, 4.02, 11.686], [3.462, 3.742, 13.052], [6.166, 9.104, 7.404], [8.04, 3.655, 6.869], [2.814, 3.426, 11.53], [10.478, 5.199, 9.422], [8.589, 8.234, 9.142], [9.86, 1.13, 7.853], [0.153, 0.305, 11.333], [7.786, 5.642, 19.034], [1.016, 2.581, 9.618], [2.357, 2.89, 5.346], [7.92, 9.479, 9.947], [7.255, 6.029, 10.782], [6.804, 4.389, 6.058], [1.341, 2.89, 11.194], [1.598, 4.3, 7.355], [3.899, 0.165, 10.969], [5.981, 8.136, 6.096], [9.104, 0.71, 11.453], [1.528, 5.65, 5.145], [5.18, 0.989, 10.272], [9.491, 1.085, 6.265], [6.026, 3.705, 9.106], [8.904, 10.156, 5.814], [3.611, 9.394, 7.592], [0.962, 7.053, 5.826], [4.296, 5.223, 12.874], [10.082, 8.034, 9.739], [7.615, 6.983, 9.528], [0.672, 0.107, 9.787], [5.176, 2.561, 9.887], [7.746, 10.271, 11.402], [3.664, 8.965, 10.981], [8.875, 8.168, 7.539], [4.966, 9.235, 8.482], [0.256, 5.11, 7.859], [3.809, 8.483, 12.471], [10.245, 5.358, 11.001], [3.306, 9.262, 5.992], [0.731, 8.139, 10.842], [5.352, 0.262, 8.874], [8.444, 2.309, 6.045], [2.582, 6.534, 24.793], [5.689, 8.431, 17.645], [2.577, 1.285, 24.796], [2.51, 0.161, 21.288], [6.079, 8.975, 24.852], [0.493, 5.628, 16.475], [4.326, 1.325, 22.842], [9.027, 6.696, 14.139], [9.58, 5.163, 23.322], [4.33, 2.578, 24.426], [0.831, 7.827, 24.423], [8.02, 1.553, 20.69], [7.828, 7.828, 24.423], [2.331, 8.926, 17.709], [1.01, 6.518, 20.692], [7.967, 2.73, 18.98], [7.829, 1.327, 22.841], [0.83, 2.577, 24.424], [0.892, 1.681, 20.78], [2.58, 8.975, 24.855], [0.017, 10.229, 16.973], [0.831, 4.049, 23.035], [0.826, 1.326, 22.84], [2.58, 3.726, 24.853], [9.578, 6.532, 24.794], [7.827, 6.577, 22.839], [4.775, 5.297, 18.916], [2.37, 9.377, 19.711], [6.078, 6.534, 24.794], [9.58, 3.723, 24.847], [5.705, 7.758, 20.492], [2.582, 10.413, 23.327], [9.324, 6.088, 17.764], [6.079, 1.285, 24.796], [6.079, 5.164, 23.323], [9.429, 0.088, 21.013], [6.113, 3.06, 17.345], [9.656, 9.556, 19.02], [4.264, 1.417, 20.747], [7.829, 9.3, 23.036], [6.08, 10.414, 23.326], [9.58, 8.972, 24.847], [6.08, 3.725, 24.85], [7.69, 6.729, 20.777], [4.327, 6.575, 22.837], [0.485, 8.321, 19.876], [6.644, 0.465, 16.339], [3.194, 6.108, 16.455], [9.277, 7.993, 17.611], [4.329, 4.048, 23.036], [4.329, 7.826, 24.424], [2.553, 6.475, 19.018], [2.665, 2.532, 20.415], [7.83, 2.578, 24.424], [6.154, 9.346, 19.412], [6.316, 4.148, 19.189], [4.33, 9.298, 23.037], [2.547, 5.281, 21.265], [4.567, 7.569, 16.297], [4.194, 6.327, 20.57], [9.581, 10.413, 23.324], [0.833, 9.3, 23.037], [2.58, 5.163, 23.323], [7.829, 4.05, 23.035], [6.223, 0.146, 21.127], [9.559, 5.974, 21.188], [4.266, 10.349, 19.385], [2.818, 7.889, 20.931], [6.144, 5.309, 21.148], [9.58, 1.281, 24.796], [0.828, 6.574, 22.839], [2.213, 3.724, 17.695], [2.181, 0.602, 15.423], [3.408, 8.802, 15.42], [5.492, 6.952, 14.607], [0.843, 2.759, 15.482], [2.24, 4.18, 14.004], [0.852, 0.336, 19.284], [2.136, 6.769, 13.803], [8.063, 8.493, 19.905], [6.394, 6.681, 12.006], [8.362, 5.137, 14.544], [8.175, 5.161, 16.34], [0.716, 8.587, 15.011], [5.845, 2.633, 20.424], [8.753, 2.183, 16.331], [7.392, 1.762, 17.33], [9.458, 3.89, 14.078], [9.69, 2.668, 20.913], [1.561, 9.628, 16.18], [1.936, 5.423, 17.634], [0.346, 5.496, 18.946], [7.788, 0.296, 18.75], [6.734, 4.831, 13.764], [4.752, 0.178, 13.83], [8.592, 9.207, 15.04]]}, "structure_after_r2SCAN": {"cell_angstrom": [10.5, 10.5, 30.0], "elements": "O O O O Si O O Si O O O Si O O Si O O Si O O O O O O O O O O Si O Si O Si O O Si O Si O O O O Si O Si O O Si O O Si Si Si O O Si O O O O O Si Si O Si Si O Si Si Si O O O O O O O O O O Hf Hf Hf Hf Hf O Hf O O Hf Hf O O O O O O O O Hf O O O Hf Hf O Hf O O Hf Hf O Hf O O Hf O O O O O O Hf O O Hf Hf Hf O O Hf Hf Hf O Hf O O O O O O O O O O O O Ba O O Ba O O W O O O O W O O W W O O O Ba Ba", "tags": "010000101011000010001100101101100111011101101010101010001111111000110110212121212221211122121222221122121221111222212111122112112111222211111221111111111111111111111111", "positions_angstrom": [[1.927, 1.31, 7.541], [6.536, 0.608, 11.294], [3.949, 4.829, 5.77], [0.362, 1.265, 5.42], [1.901, 1.433, 5.908], [4.692, 8.739, 5.286], [6.434, 4.777, 10.209], [2.369, 4.428, 5.9], [1.106, 1.487, 12.009], [0.579, 6.617, 7.343], [0.619, 6.676, 11.591], [5.962, 5.561, 13.257], [9.398, 4.539, 7.121], [5.057, 4.369, 7.97], [8.849, 8.543, 5.965], [2.846, 0.21, 5.393], [0.412, 9.327, 11.959], [0.757, 1.27, 8.657], [10.086, 7.746, 5.244], [2.122, 8.178, 5.764], [7.832, 9.372, 12.727], [8.816, 5.267, 11.362], [7.41, 8.107, 5.332], [7.438, 3.297, 8.346], [4.784, 2.035, 12.964], [5.612, 6.641, 6.579], [4.772, 8.298, 9.769], [2.302, 8.374, 10.421], [5.364, 5.053, 6.539], [0.653, 4.116, 11.722], [3.859, 3.286, 12.772], [6.166, 9.104, 7.404], [8.04, 3.655, 6.869], [3.047, 3.196, 11.295], [10.578, 5.196, 9.429], [8.698, 8.197, 9.146], [9.86, 1.13, 7.853], [0.22, 0.315, 11.302], [8.431, 4.586, 18.879], [0.969, 2.58, 9.62], [2.357, 2.89, 5.346], [8.019, 9.444, 9.913], [7.412, 5.893, 10.788], [6.804, 4.389, 6.058], [1.497, 2.848, 11.146], [1.598, 4.3, 7.355], [3.991, 0.017, 11.041], [5.981, 8.136, 6.096], [9.178, 0.737, 11.381], [1.528, 5.65, 5.145], [5.236, 0.932, 10.379], [9.491, 1.085, 6.265], [6.03, 3.679, 9.102], [8.904, 10.156, 5.814], [3.611, 9.394, 7.592], [0.962, 7.053, 5.826], [4.662, 4.789, 12.701], [10.215, 8.065, 9.692], [7.813, 6.91, 9.604], [0.763, 0.098, 9.773], [5.295, 2.5, 9.927], [7.886, 10.206, 11.373], [3.777, 8.839, 10.986], [8.875, 8.168, 7.539], [4.966, 9.235, 8.482], [0.256, 5.11, 7.859], [4.043, 8.223, 12.407], [10.382, 5.322, 11.006], [3.306, 9.262, 5.992], [0.788, 8.147, 10.871], [5.352, 0.233, 8.945], [8.444, 2.309, 6.045], [3.268, 5.432, 24.651], [6.174, 7.407, 17.64], [3.264, 0.182, 24.654], [3.208, -0.927, 21.152], [6.766, 7.872, 24.71], [0.927, 4.683, 16.216], [5.013, 0.222, 22.7], [9.541, 5.955, 14.069], [10.266, 4.06, 23.179], [5.016, 1.475, 24.284], [1.517, 6.724, 24.281], [8.71, 0.496, 20.559], [8.515, 6.724, 24.281], [3.085, 7.943, 17.479], [1.673, 5.435, 20.499], [8.674, 1.675, 18.814], [8.515, 0.224, 22.699], [1.516, 1.474, 24.282], [1.599, 0.608, 20.661], [3.266, 7.872, 24.713], [0.666, 9.192, 16.994], [1.518, 2.946, 22.893], [1.512, 0.223, 22.698], [3.266, 2.623, 24.711], [10.265, 5.428, 24.652], [8.513, 5.474, 22.697], [5.456, 4.22, 18.791], [3.063, 8.333, 19.538], [6.764, 5.431, 24.651], [10.266, 2.62, 24.705], [6.411, 6.659, 20.406], [3.268, 9.31, 23.184], [9.836, 5.157, 17.519], [6.766, 0.182, 24.654], [6.766, 4.061, 23.18], [10.106, -0.991, 20.88], [6.786, 2.018, 17.204], [10.326, 8.503, 18.905], [4.958, 0.34, 20.617], [8.516, 8.197, 22.894], [6.766, 9.311, 23.184], [10.266, 7.868, 24.705], [6.766, 2.622, 24.708], [8.37, 5.629, 20.643], [5.014, 5.472, 22.694], [1.182, 7.245, 19.672], [7.198, -0.587, 16.304], [3.553, 5.398, 16.176], [9.794, 7.047, 17.413], [5.016, 2.945, 22.894], [5.016, 6.723, 24.281], [3.183, 5.343, 18.82], [3.361, 1.458, 20.282], [8.516, 1.475, 24.282], [6.841, 8.264, 19.342], [6.987, 3.09, 19.054], [5.016, 8.195, 22.895], [3.217, 4.215, 21.112], [4.812, 6.967, 16.33], [4.873, 5.243, 20.426], [10.268, 9.31, 23.182], [1.52, 8.197, 22.895], [3.266, 4.06, 23.181], [8.515, 2.947, 22.892], [6.882, -0.948, 21.02], [10.25, 4.859, 21.039], [4.948, 9.304, 19.26], [3.516, 6.81, 20.71], [6.837, 4.193, 21.012], [10.266, 0.178, 24.654], [1.515, 5.471, 22.697], [2.795, 2.839, 17.251], [2.666, 0.067, 15.575], [3.913, 8.294, 15.215], [5.779, 6.382, 14.632], [1.202, 2.088, 15.067], [2.698, 3.598, 13.834], [1.563, -0.731, 19.187], [2.502, 6.194, 13.546], [8.754, 7.396, 19.79], [6.662, 6.477, 12.106], [8.718, 4.429, 14.336], [8.594, 4.267, 16.124], [1.297, 8.192, 14.666], [6.563, 1.524, 20.275], [9.364, 1.017, 16.111], [8.044, 0.702, 17.218], [9.64, 3.086, 13.766], [10.379, 1.583, 20.773], [2.196, 8.932, 16.019], [2.432, 4.515, 17.356], [0.902, 4.581, 18.682], [8.443, -0.756, 18.652], [7.046, 4.35, 13.597], [5.264, -0.294, 13.781], [9.139, 8.55, 14.815]]}, "run_times": ["melt and quench of 2 cells with the learned potential PET-MAD, 64 runs (168 atoms): 2,217 to 6,016 s each on 4 vCPUs (AMD EPYC, Intel Xeon).", "r²SCAN relaxation, 128 runs (168 atoms): 144 to 1,282 s each on 16 vCPUs (AMD EPYC, Intel Xeon).", "HSE06 single point, 4 runs (168 atoms): 447 to 1,241 s each on 16 vCPUs (AMD EPYC, Intel Xeon)."]}